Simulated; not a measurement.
{"formula": "CdZn3O4", "space_group": "Pmn2_1", "property": "large polarons", "method": {"name": "r²SCAN, by Fröhlich's model and Feynman's solution of it, from the band masses, the Born charges and the vibrations at Γ", "program": "dft", "known_error": "In our tests on six simple semiconductors and halides, the electrons' coupling lay within 20% of the value that follows from measurements in five (listed by Devreese, arXiv:cond-mat/0004497) and was half of it in CuCl (whose measured phonon we took from memory), and holes, edges of d or f bands and compounds of Pb, Bi or Po weren't tested."}, "notes": ["Masses are in electron masses, at the polar phonons' energy from each band edge, and α is the Fröhlich coupling. The model leaves out short-range forces, which can trap a carrier whatever its α.", "The remaining notes are on the crystal's structure and ground state.", "The gap of an oxide of Zn, Cd, In or tetravalent Sn in r²SCAN is often half the real one."], "caution": "Some of these results are doubtful; see the notes after them.", "structure": {"cell": {"a": 6.657, "b": 5.757, "c": 5.338}, "sites": [["Cd", "2a", 0, 0.1637, 0], ["Zn", "2a", 0, 0.8226, 0.4986], ["Zn", "4b", 0.2486, 0.3361, 0.5005], ["O", "2a", 0, 0.1585, 0.583], ["O", "2a", 0, 0.8025, 0.129], ["O", "4b", 0.2325, 0.6545, 0.6319]], "relaxed_in": "r²SCAN", "starting_structure": "a calculated one from the Alexandria database"}, "values": {"electron_frohlich_coupling": 0.582, "electron_polaron_binding_meV": 38, "electron_polaron_mass_m_e": 0.18, "hole_frohlich_coupling": 1.82, "hole_polaron_binding_meV": 120, "hole_polaron_mass_m_e": 2.8, "mean_longitudinal_polar_phonon_meV": 64}, "ground_state": {"method": "r²SCAN", "program": "dft", "energy_above_hull_meV_per_atom": 25, "magnetic_order": "none"}, "notes_on_the_results": {"notes": ["ε∞ is 4.99 and ε₀ is 10.0, and 1/ε∞ − 1/ε₀, as a mean over directions, is 0.101. The longitudinal polar modes that screen most lie at about 65 meV.", "Electrons, at Γ: the conductivity mass is 0.17, and α uses ⟨√m⟩² = 0.16. Summed over the polar modes, α is 0.58, and with a mean phonon of 64 meV the length √(ħ/2mω) is 19.4 Å. The polaron is bound by 37.7 meV, and its mass is 0.18.", "Holes, at Γ: the conductivity mass is 1.9, and α uses ⟨√m⟩² = 1.5, over 2 bands. Summed over the polar modes, α is 1.82, and with a mean phonon of 64 meV the length √(ħ/2mω) is 6.3 Å. The polaron is bound by 120 meV, and its mass is 2.8. With the band's anisotropy, the coupling adds to the polaron's mass, to first order, as α = 2.05 would in a round band. The bands' mixing, which is left out, would make the polaron heavier. By direction and band, the masses run from about 0.17 to 3.0 or more, so one mass stands for them only roughly.", "Each band within 0.12 eV of an edge is calculated out to 0.4 Å⁻¹ from it, and interpolated smoothly between the calculated directions. The conductivity mass is from the carriers' mean squared speed in those bands, by Boltzmann's weights. Their kT is set to two fifths of the phonons' energy, so that a parabolic band's current would be carried at that energy.", "For the coupling and the range of masses, a band is taken as a parabola in each direction, which understates α and the polaron's mass where it flattens further out. Where it doesn't reach the phonons' energy, the parabola is fitted where it comes nearest to that, and is rough. In the coupling, a split-off band counts by its Boltzmann factor at 300 K, or is left out if it's over 0.04 eV away and flat in some direction. A polaron's mass is the conductivity mass times the factor that Feynman's whole solution gives for the ellipsoid that best fits its band.", "With so narrow a calculated gap, ε∞ and a light band's mass can be far off, and the polarons' values with them.", "The remaining notes are on the crystal's structure and ground state.", "Learned potentials relaxed some other structures of this formula and put them higher, and DFT didn't calculate them, so one may still be lower."]}, "run_times": {"this_property": ["r²SCAN DFPT Γ-point phonons, permittivity and Born charges with their ground state (16 atoms, 200 k-points, 990-point k-mesh for the density and further k-points of its own for the field's response): 4.9 min on 16 vCPUs (AMD EPYC).", "r²SCAN single point with band energies (16 atoms, 120 k-points, bands at 56 k-points): 13 s on 16 vCPUs (AMD EPYC).", "Together these used 82 vCPU-minutes."]}}